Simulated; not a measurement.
{"formula": "Li2CoAlO4", "space_group": "C2/m", "property": "spin–orbit splittings at the band edges", "method": {"name": "r²SCAN with spin–orbit coupling", "program": "dft", "known_error": "In our tests on 11 semiconductors with no atom heavier than tellurium, r²SCAN's split-off energies were typically 5% under the measured ones (in Carrier and Wei, arXiv:cond-mat/0403409), while its gaps are usually too narrow, and its spin splittings have had only one test against measurement (Sakano et al., arXiv:1205.3005)."}, "notes": ["The bands, and so the gap, were made self-consistent with spin–orbit coupling, with no atom moved.", "The crystal has an inversion, which with time reversal keeps every level twofold, so no band's spins are split.", "Coordinates of k are in the reciprocal axes of the conventional cell.", "The remaining notes are on the crystal's structure and ground state.", "In a compound of low-spin Fe, Co or Ni without moments, the gap in r²SCAN+U can be too wide as well as too narrow."], "structure": {"cell": {"a": 9.548, "b": 2.8, "c": 4.844, "beta": 99.77}, "sites": [["Li", "4i", 0.2555, 0, 0.7551], ["Co", "2a", 0, 0, 0], ["Al", "2d", 0, 0.5, 0.5], ["O", "4i", 0.1089, 0, 0.3733], ["O", "4i", 0.3911, 0, 0.1337]], "relaxed_in": "r²SCAN+U (U = 2.3 eV on Co)", "starting_structure": "a calculated one from the Materials Project"}, "values": {"r²SCAN_gap_without_the_coupling_eV": 2.15, "r²SCAN_gap_with_the_coupling_eV": 2.14, "valence_top_at": "zone-boundary point k = (1, 0, −0.5)", "conduction_bottom_at": "zone-boundary point k = (1, 0, −0.5)", "valence_spin_splitting_meV": 0, "valence_spin_splitting_coefficient_α_eV_Å": 0, "conduction_spin_splitting_meV": 0, "conduction_spin_splitting_coefficient_α_eV_Å": 0}, "ground_state": {"method": "r²SCAN+U", "program": "dft", "energy_above_hull_meV_per_atom": 0, "magnetic_order": "none"}, "notes_on_the_results": {"notes": ["Without the coupling, neither edge is a threefold level that lies clear of the other bands, so no split-off energy is given."]}, "run_times": {"this_property": ["r²SCAN single point, 2 runs (8 atoms): 3 s (128 k-points) and 8 s (648 k-points) on 4 vCPUs (Intel Xeon).", "r²SCAN single point with band energies, 3 runs (8 atoms, 128 k-points): from 3 s (bands at 15 k-points) to 8 s (bands at 276 k-points) on 4 vCPUs (Intel Xeon), summing to 18 s.", "r²SCAN+SOC single point with band energies (8 atoms, 128 k-points, with a search for the band edges over many further k-points): 5 s on 16 vCPUs (Intel Xeon).", "Together these used 3.3 vCPU-minutes."]}}